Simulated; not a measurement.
{"formula": "Zn2HfCl8", "space_group": "C2/m", "property": "band gap", "method": {"name": "HSE06, without phonons or spin–orbit coupling, but for the values that name the coupling", "program": "dft"}, "notes": ["HSE06's band edges were sought on its k-mesh, at points where the ground state's bands lie at or near their edges, and where its own levels pointed to a narrower gap. So a place that symmetry doesn't fix is usually taken from those bands, and is only rough.", "The change that spin–orbit coupling makes to the gap is from HSE06 made self-consistent with it.", "Coordinates of k are in the reciprocal axes of the conventional cell."], "values": {"band_gap_eV": 4.81, "gap_type": "indirect, but nearly direct", "valence_top_at": "near k = (0.26, 0, −0.39)", "conduction_bottom_at": "zone-boundary point k = (1, 0, 0)", "least_direct_gap_eV": 4.83, "least_direct_gap_at": "near k = (0.44, 0, −0.4)", "band_gap_with_spin_orbit_eV": 4.79, "least_direct_gap_with_spin_orbit_eV": 4.82}, "structure": {"cell": {"a": 12.315, "b": 7.308, "c": 8.24, "beta": 129.22}, "sites": [["Zn", "4i", 0.3448, 0, 0.3274], ["Hf", "2a", 0, 0, 0], ["Cl", "4i", 0.0249, 0, 0.3107], ["Cl", "4i", 0.4754, 0, 0.6817], ["Cl", "8j", 0.1899, 0.2377, 0.1597]], "relaxed_in": "r²SCAN+rVV10", "starting_structure": "a calculated one from the Alexandria database"}, "ground_state": {"method": "r²SCAN+rVV10", "program": "dft", "energy_above_hull_meV_per_atom": 50, "band_gap_eV": 3.82, "band_gap_with_spin_orbit_eV": 3.81, "magnetic_order": "none"}, "notes_on_the_results": {"on_the_method": {"known_error": "In our tests on ten ionic halides to which it gave 4 to 6 eV, HSE06 was 1.1 to 2.6 eV narrower than the measured band gap."}}, "run_times": {"this_property": ["HSE06 single point with band energies, 2 runs (11 atoms): 12 s (16 k-points, bands at 2 k-points) and 20 s (3×3×3 k-mesh, bands at 7 k-points) on 16 vCPUs (Intel Xeon).", "HSE06+SOC single point with band energies (11 atoms, 16 k-points, bands at 2 k-points): 86 s on 16 vCPUs (Intel Xeon).", "Together these used 31 vCPU-minutes."]}}